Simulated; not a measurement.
{"formula": "LaRh5P3", "space_group": "Cmcm", "property": "Bader charges", "method": {"name": "r²SCAN, with Bader's analysis of the density", "program": "our DFT code", "known_error": "In our tests on over 100 crystals, our DFT code's and VASP's mean charges of an element differed by 0.01 e in the median, and by about 0.3 e at most, in perchlorates, where our DFT code's match a calculation with all the electrons."}, "notes": ["Sites are numbered by element in the order of the structure's list, and are given only where an element's atoms differ by 0.05 e or more.", "A Bader charge is not an oxidation state: in a salt it's usually smaller, and in an alloy it also counts how the atoms share the space.", "Our own script averages the atoms' charges, and gives any maximum of the density on a bond between two like atoms of a non-metal or metalloid to those atoms.", "Electrons between the atoms, as in an electride, count as an atom's unless the density has a maximum there."], "structure": {"cell": {"a": 3.893, "b": 12.03, "c": 12.186}, "sites": [["La", "4c", 0, 0.1525, 0.25], ["Rh", "4a", 0, 0, 0], ["Rh", "8f", 0, 0.2093, 0.576], ["Rh", "8f", 0, 0.4393, 0.1403], ["P", "4c", 0, 0.8841, 0.25], ["P", "8f", 0, 0.3892, 0.5436]], "relaxed_in": "r²SCAN", "starting_structure": "a calculated one from the Alexandria database"}, "values": {"mean_charges_e": {"La": 1.7, "Rh": -0.21, "P": -0.22}, "charges_of_unlike_sites_e": {"Rh1": -0.14, "Rh2": -0.24, "Rh3": -0.21, "P1": -0.36, "P2": -0.16}, "mean_basin_volumes_Å3": {"La": 21.1, "Rh": 15.8, "P": 14.2}}, "ground_state": {"method": "r²SCAN", "program": "our DFT code", "energy_above_hull_meV_per_atom": 76, "magnetic_order": "none"}, "run_times": {"this_property": ["Our DFT code, r²SCAN single point with Bader charges (18 atoms, 324 k-points): 26 s on 16 vCPUs (AMD EPYC)."]}}